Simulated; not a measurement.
{"formula": "Ba2LaTe3", "space_group": "C2/m", "property": "plasma frequency and Fermi velocity", "method": {"name": "r²SCAN+rVV10", "program": "The DFT code and BoltzTraP2 26.3.1", "known_error": "In our tests on 28 metals, its plasma frequencies missed the measured ones by 13% in the median and were mostly too high, most of all in the magnets Fe and FeSn, at 1.7 and 2.6 times the measured."}, "notes": ["BoltzTraP2 interpolated the bands from 366 irreducible k-points. The sums over the Fermi surface are at 300 K, without spin–orbit coupling. The plasma frequency is Drude's, unscreened. All electrons are taken to have one mean free path λ, which isn't calculated. Correlations that make electrons heavier are left out."], "caution": "The crystal's structure or ground state is in some doubt; see the notes after the results.", "structure": {"cell": {"a": 8.3, "b": 14.371, "c": 8.371, "beta": 109.35}, "sites": [["Ba", "2a", 0, 0, 0], ["Ba", "2d", 0, 0.5, 0.5], ["Ba", "4g", 0, 0.3375, 0], ["La", "4h", 0, 0.1676, 0.5], ["Te", "4i", 0.2313, 0, 0.732], ["Te", "8j", 0.2481, 0.1731, 0.2636]], "relaxed_in": "r²SCAN+rVV10", "starting_structure": "a calculated one from the Alexandria database"}, "values": {"plasma_frequency_eV": 2.91, "rms_fermi_velocity_1e5_m_per_s": 5.82, "resistivity_times_mean_free_path_1e-16_ohm_m2": 34.5, "lowest_plasma_frequency_eV": 2.71, "highest_plasma_frequency_eV": 3.0, "resistivity_times_mean_free_path_along_best_axis_1e-16_ohm_m2": 32.3, "resistivity_times_mean_free_path_along_worst_axis_1e-16_ohm_m2": 38.8}, "ground_state": {"method": "r²SCAN+rVV10", "program": "dft", "energy_above_hull_meV_per_atom": 32, "magnetic_order": "none"}, "notes_on_the_results": {"notes": ["The plasma frequency is 2.71 eV at 11° from [101] and 3.00 across that direction, with a root mean square of 2.91. On their own k-mesh, these sums have 0.37 states per eV and atom at the Fermi level.", "The resistivity times λ is 32.3 × 10⁻¹⁶ Ω m² along b, 33.0 at 11° from [10−1] and 38.8 at 11° from [101], with a harmonic mean of 34.5.", "The remaining notes are on the crystal's structure and ground state.", "Another structure of this formula, one from OQMD in space group P-3m1, lies 6 meV per atom below the crystal."]}, "run_times": {"this_property": ["r²SCAN+rVV10 single point with band energies, 5 runs (12 atoms, 96 k-points): from 28 s (bands at 55 k-points) to 63 s (bands at 320 k-points) on 16 vCPUs (Intel Xeon), summing to 3.5 min.", "BoltzTraP2, band interpolation and Boltzmann transport, 3 runs (12 atoms): from 2 s (5 bands, 55 irreducible k-points) to 3 s (6 bands, 366 irreducible k-points) on 4 vCPUs (Intel Xeon), summing to 8 s.", "Together these used 57 vCPU-minutes."]}}